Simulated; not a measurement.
{"formula": "FeGaO3", "space_group": "Pna2_1", "property": "electric field gradients and quadrupole couplings", "method": {"name": "r²SCAN+U (U = 2.5 eV on Fe)", "program": "dft", "known_error": "In our tests on 74 crystals, none a known magnet or with a U, 83 quadrupole couplings lay typically 10% from the measured ones, but small ones can be far off, and in four salts with nearly degenerate d orbitals Fe's Mössbauer splittings were mostly 1.6 to 3 times too large."}, "notes": ["The gradients are for atoms at rest. Vzz is the tensor's principal value of largest size. A coupling is the size of eQVzz/h, for the isotope's tabulated quadrupole moment Q (Stone, IAEA, INDC(NDS)-0833, 2021). A site's number counts its element's sites in the structure's order.", "The gradients are those of the magnetic state, whose order, uneven filling of the orbitals or slight distortion can give a site a gradient or an asymmetry that the structure's symmetry forbids. Where it makes a site's atoms differ, the largest is given. An NQR line leaves out the hyperfine field of that order, which would split it.", "The remaining notes are on the crystal's structure and ground state.", "In our tests on oxides, the gap in r²SCAN with a U missed measured ones by 0.5 eV on average, and was about as often too wide as too narrow.", "r²SCAN+U can choose the wrong magnetic order, or give one to a crystal that really has none."], "caution": "Some of these results are doubtful; see the notes after them.", "values": {"sites": {"Fe1": {"Vzz_1e21_V_per_m2": 3.12, "asymmetry": 0.83}, "Fe2": {"Vzz_1e21_V_per_m2": -2.09, "asymmetry": 0.49}, "Ga1": {"Vzz_1e21_V_per_m2": -2.43, "asymmetry": 0.67, "Vzz_axis": "at 27° to its shortest bond (to O)", "isotope": "69Ga", "quadrupole_coupling_size_MHz": 10.0, "highest_NQR_line_MHz": 5.38}, "Ga2": {"Vzz_1e21_V_per_m2": -6.02, "asymmetry": 0.35, "Vzz_axis": "towards a neighbouring O", "isotope": "69Ga", "quadrupole_coupling_size_MHz": 24.9, "highest_NQR_line_MHz": 12.7}, "O1": {"Vzz_1e21_V_per_m2": -9.34, "asymmetry": 0.26, "isotope": "17O", "quadrupole_coupling_size_MHz": 5.78, "highest_NQR_line_MHz": 1.71}, "O2": {"Vzz_1e21_V_per_m2": 4.36, "asymmetry": 0.41, "isotope": "17O", "quadrupole_coupling_size_MHz": 2.7, "highest_NQR_line_MHz": 0.785}, "O3": {"Vzz_1e21_V_per_m2": 2.55, "asymmetry": 0.38, "isotope": "17O", "quadrupole_coupling_size_MHz": 1.58, "highest_NQR_line_MHz": 0.461}, "O4": {"Vzz_1e21_V_per_m2": 4.2, "asymmetry": 0.36, "isotope": "17O", "quadrupole_coupling_size_MHz": 2.6, "highest_NQR_line_MHz": 0.761}, "O5": {"Vzz_1e21_V_per_m2": -5.19, "asymmetry": 0.5, "isotope": "17O", "quadrupole_coupling_size_MHz": 3.21, "highest_NQR_line_MHz": 0.922}, "O6": {"Vzz_1e21_V_per_m2": -6.19, "asymmetry": 0.43, "isotope": "17O", "quadrupole_coupling_size_MHz": 3.83, "highest_NQR_line_MHz": 1.11}}}, "structure": {"cell": {"a": 5.088, "b": 8.731, "c": 9.418}, "sites": [["Fe", "4a", 0.1717, 0.0318, 0], ["Fe", "4a", 0.1859, 0.3476, 0.2134], ["Ga", "4a", 0.1733, 0.3472, 0.7957], ["Ga", "4a", 0.1835, 0.6612, 0.9887], ["O", "4a", 0.0124, 0.1693, 0.8563], ["O", "4a", 0.0143, 0.4885, 0.3647], ["O", "4a", 0.0184, 0.8219, 0.872], ["O", "4a", 0.1544, 0.3376, 0.5986], ["O", "4a", 0.159, 0.6685, 0.6239], ["O", "4a", 0.1591, 0.0004, 0.5948]], "relaxed_in": "r²SCAN+U (U = 2.5 eV on Fe)", "starting_structure": "a calculated one from the Materials Project"}, "ground_state": {"method": "r²SCAN+U", "program": "dft", "energy_above_hull_meV_per_atom": 10, "magnetic_order": "ferrimagnetic"}, "notes_on_the_results": {"notes": ["By Löwdin's projections, Ga1's p orbital along the axis of Vzz holds 0.43 electrons, and the two across it 0.42 each on average; Ga2's p orbital along the axis of Vzz holds 0.46 electrons, and the two across it 0.44 each on average. These counts move charge from anions to cations, so they compare only between sites with like neighbours, and to about 0.03 electron. In our tests an imbalance of under 0.2 electron followed the gradient poorly.", "Where the asymmetry is near 1, Vzz's sign and axis say little.", "The remaining notes are on the crystal's structure and ground state.", "Its opposed Fe moments are equal, as in an antiferromagnet, and it counts as ferrimagnetic only because no symmetry relates their sites."]}, "run_times": {"this_property": ["r²SCAN+U single point with electric field gradients (40 atoms, 90 k-points, spin-polarised): 1.8 min on 16 vCPUs (AMD EPYC).", "r²SCAN+U single point (40 atoms, 90 k-points, spin-polarised): 2.0 min on 16 vCPUs (AMD EPYC).", "Together these used 62 vCPU-minutes."]}}